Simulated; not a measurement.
{"formula": "Tl3MnV2F9", "space_group": "P-3m1", "property": "band gap", "method": {"name": "HSE06, without phonons or spin–orbit coupling, but for the values that name the coupling", "program": "dft", "known_error": "In our tests on 44 magnetic insulators of 3d metals, HSE06 missed the measured gap, mostly an edge of absorption, by 0.7 eV on average, and was usually too wide."}, "notes": ["HSE06 can hold up moments and open a false gap in a compound that is really a metal, as many with one d electron or a mixed valence are.", "That is with the moments along c, and is only an estimate, since a magnet's band edges may be other states in the two methods.", "The remaining notes are on the crystal's structure and ground state.", "r²SCAN+U can choose the wrong magnetic order, or give one to a crystal that really has none."], "caution": "The crystal's structure or ground state is in some doubt; see the notes after the results.", "structure": {"cell": {"a": 5.951, "c": 7.289}, "sites": [["Tl", "1a", 0, 0, 0], ["Tl", "2d", "1/3", "2/3", 0.3316], ["Mn", "1b", 0, 0, 0.5], ["V", "2d", "1/3", "2/3", 0.835], ["F", "3e", 0.5, 0, 0], ["F", "6i", 0.1678, 0.8322, 0.6686]], "relaxed_in": "r²SCAN+U (U = 1.7 eV on Mn and 1 eV on V)", "starting_structure": "a calculated one from the Alexandria database"}, "values": {"band_gap_eV": 2.33, "gap_type": "direct", "valence_top_at": "L", "conduction_bottom_at": "L", "least_direct_gap_eV": 2.33, "band_gap_with_spin_orbit_eV": 2.13, "sizes_of_the_largest_moments_within_atomic_spheres_μB": {"Mn": 4.28, "V": 2.29}}, "ground_state": {"method": "r²SCAN+U", "program": "dft", "energy_above_hull_meV_per_atom": 1, "band_gap_eV": 1.45, "band_gap_with_spin_orbit_eV": 1.25, "magnetic_order": "ferrimagnetic", "kind_of_order_is_decided_in_this_method": false}, "notes_on_the_results": {"notes": ["Both edges belong to the majority spin.", "The valence bands are as high at M, to within 0.01 eV.", "The gap with spin–orbit coupling is HSE06's, less the 0.20 eV that the coupling takes from the gap in r²SCAN+U on this structure.", "The remaining notes are on the crystal's structure and ground state.", "The magnetic order is undecided, since the lowest states are too close to rank with confidence.", "In rougher runs, whose k-points may differ, another magnetic order lies only 0.2 meV per Mn or V atom above the one that is given, and has a gap in r²SCAN+U that is about 0.3 eV narrower."]}, "run_times": {"this_property": ["HSE06 single point with band energies (15 atoms, 36 k-points, bands at 3 k-points, spin-polarised): 76 s on 16 vCPUs (Intel Xeon)."]}}